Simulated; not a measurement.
{"formula": "Co2InSnO6", "space_group": "R3", "property": "magnetic ordering temperature, exchange couplings and magnons", "method": {"name": "r²SCAN+U (U = 2.3 eV on Co) fit to collinear orders' energies, with a classical Monte Carlo", "program": "The DFT code and UppASD 6.0.2", "known_error": "On oxides and fluorides with a U it was mostly too low, and came within a quarter of the measured ordering temperature for 7 of 9 in our first test but only 1 of 11 in a second, where it gave 0.1 to 2 times the measured one, and it was far too high for a ferromagnetic iodide."}, "notes": ["The couplings are from the energies of collinear orders, with the relaxed crystal held. 18 runs were made, in cells of up to 40 atoms. The k-meshes have 24 to 49 points.", "The Curie–Weiss temperature is much rougher than an ordering temperature, and can have the wrong sign where couplings compete.", "A coupling's neighbours are the number of such pairs that an atom of its first site has, on average.", "With the same couplings, quantum spins S would have mean-field and Curie–Weiss temperatures (S + 1)/S times as large as these classical ones.", "With a U the couplings and magnons may still be too strong. Classical spins order too low, which can hide that in the temperature.", "An element's sites are numbered as they come in the structure.", "The values leave out spin–orbit coupling.", "The remaining notes are on the crystal's structure and ground state.", "In our tests on oxides, the gap in r²SCAN with a U missed measured ones by 0.5 eV on average, and was about as often too wide as too narrow.", "r²SCAN+U can choose the wrong magnetic order, or give one to a crystal that really has none."], "caution": "Some of these results are doubtful; see the notes after them.", "structure": {"cell": {"a": 5.193, "c": 14.027}, "sites": [["Co", "3a", 0, 0, 0], ["Co", "3a", 0, 0, 0.4822], ["In", "3a", 0, 0, 0.2063], ["Sn", "3a", 0, 0, 0.6926], ["O", "9b", 0.0038, 0.2955, 0.0868], ["O", "9b", 0.0077, 0.6273, 0.2619]], "relaxed_in": "r²SCAN+U (U = 2.3 eV on Co)", "starting_structure": "a calculated one from the Alexandria database"}, "values": {"curie_temperature_K": 65, "mean_field_temperature_K": 80, "curie_weiss_temperature_K": 80, "model_keeps_the_order": true, "magnon_bandwidth_meV": 27, "spin_wave_stiffness_meV_Å2": 82, "exchange_stiffness_pJ_per_m": 0.9, "mean_spins_with_what_they_induce_μB": {"Co2": 3.0}, "chief_couplings": [{"pair": "Co2–Co2", "distance_Å": 5.55, "neighbours": 6, "J_meV": 2.32}, {"pair": "Co2–Co2", "distance_Å": 7.6, "neighbours": 6, "J_meV": 1.11}]}, "ground_state": {"method": "r²SCAN+U", "program": "dft", "energy_above_hull_meV_per_atom": 62, "magnetic_order": "ferromagnetic"}, "notes_on_the_results": {"notes": ["Those differ slightly, which adds to the error of any difference between the runs, and can by itself fail a check.", "They are fitted to E = −Σ J e·e over pairs of unit vectors, so a positive J favours parallel spins. There are 6 couplings, out to 9.2 Å, which take in those of longer bonds. Of the couplings, 4 are too small to tell from none, and taken as none. The fit misses the energies by 0.60 meV per spin, where those energies span 21 meV per spin. So large a misfit could hide weak couplings that matter, so the results are rough.", "All of one atom's couplings add up to: Co2 +20.6 meV.", "In the model this order is stable against every small turn, so no spiral, canting or other order lies lower.", "The magnons are from linear spin-wave theory without anisotropy. Their stiffness is the geometric mean of three principal values that run from 61 to 150 meV Å²."]}, "run_times": {"this_property": ["r²SCAN+U single point, 2 runs (20 atoms, 49 k-points, spin-polarised): 24 to 93 s each on 4 vCPUs (AMD EPYC).", "r²SCAN+U single point, 13 runs (spin-polarised): from 11 s (20 atoms, 48 k-points) to 1.9 min (40 atoms, 24 k-points) on 16 vCPUs (AMD EPYC), summing to 9.4 min.", "r²SCAN+U single point, 3 runs (40 atoms, 24 k-points, spin-polarised): 12 to 16 min each on 16 vCPUs, summing to 41 min.", "UppASD, classical Heisenberg Monte Carlo temperature scan with the model's ground state and spin waves (1 spin and 6 couplings per cell, supercells of some thousands of spins): 16 s on 16 vCPUs (Intel Xeon).", "Together these used 14 vCPU-hours."]}}